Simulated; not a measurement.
{"formula": "MgPt12B4", "space_group": "Im-3", "property": "optical response and colour of a metal", "method": {"name": "r²SCAN", "program": "dft", "known_error": "In our tests on 21 metals, its reflectance near 633 nm missed the measured one by 4 percentage points in the median, but by 19 to 28 in copper, TiN and AuAl₂, and in an earlier test by 38 in VN."}, "notes": ["The spectrum is that of independent particles, without local fields or spin–orbit coupling. The free electrons' damping isn't calculated, but taken as 0.1 eV. The transitions between bands are smeared by 0.1 eV, and their lifetimes, which would smooth peaks and dips, are left out.", "A reflectance is a flat surface's at normal incidence, and the colour is that of its mirror reflection in daylight. They and ε are means over polarisations. The film is free-standing and has that mean ε, and the sunlight is AM1.5G. The sphere is far smaller than the wavelength, and a value for a range is a mean over photon energy. The dip is the lowest clear local minimum from 390 to 750 nm, and its place is only rough.", "The lowest plasmon is taken as the first energy at which ε₁ rises through zero with an ε₂ under 2, or under 5 if that zero is sharp. The strongest peak of energy loss can lie far higher. Over 8 eV ε₁ often grazes zero, so the plasmon can be many eV wide, and another zero could have counted. Its energy hasn't been tested against measurement."], "structure": {"cell": {"a": 7.823}, "sites": [["Mg", "2a", 0, 0, 0], ["Pt", "24g", 0, 0.1745, 0.3194], ["B", "8c", 0.25, 0.25, 0.25]], "relaxed_in": "r²SCAN", "starting_structure": "a calculated one from the Alexandria database"}, "values": {"unscreened_plasma_energy_of_free_electrons_eV": 2.88, "lowest_plasmon_eV": 21.63, "interband_onset_eV": null, "reflectance_percent": {"450 nm": 45, "550 nm": 59, "633 nm": 62, "650 nm": 63}, "permittivity_at_633_nm": {"ε1": -4.8, "ε2": 27}, "dip_in_reflectance": {"wavelength_nm": 440, "reflectance_percent": 44}, "interband_ε2": {"0.5 eV": 43, "0.75 eV": 35, "1 eV": 39, "1.25 eV": 32, "1.5 eV": 35, "2 eV": 26, "3 eV": 15, "5 eV": 10}, "plasmonic_quality_−ε1/ε2_at_633_nm": 0.18, "colour_CIELAB": {"L*": 81, "a*": -2, "b*": 12, "C*": 12}, "sunlight_absorbed_by_an_opaque_piece_percent": 42, "daylight_through_a_10_nm_film_percent": 21, "absorption_of_a_small_sphere_in_water_um2_per_um3": {"400 to 700 nm": 15, "700 to 1350 nm": 3.5}, "mean_interband_ε2_from_800_to_2500_nm": 36}, "ground_state": {"method": "r²SCAN", "program": "dft", "energy_above_hull_meV_per_atom": 83, "magnetic_order": "none"}, "notes_on_the_results": {"notes": ["The mean ε₁ first rises through zero at 0.59 eV, but with an ε₂ of 40 that is too damped to count as a plasmon. The lowest zero that is sharp, or has little loss, is the plasmon at 21.63 eV.", "The mean ε₂ of the transitions between bands is already over 1 at 0.3 eV, the lowest energy that is looked at, so no onset is given. A clear window, in which it stays under 1 just above the plasmon, is looked for only where the plasmon lies under 5 eV.", "The absorption of a small sphere of it in water has no strong, clear peak between 0.5 and 5 eV, but rises to 47 μm² per μm³ by 5 eV. The sphere's plasmon needs ε₁ near −3.5 and a small ε₂.", "The remaining notes are on the crystal's structure and ground state.", "Spin–orbit coupling takes the ground state's density of states at the Fermi level from 0.42 to 0.54 per eV per atom."]}, "run_times": {"this_property": ["r²SCAN single point with independent-particle optics (17 atoms, 256 k-points, 254 bands, k·p interpolation between the k-points): 2.1 min on 4 vCPUs (Intel Xeon)."]}}